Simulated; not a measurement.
{"formula": "Sr2B2O5", "space_group": "P2_1/c", "property": "electronic permittivity and Born charges", "method": {"name": "HSE06 perturbation theory, with the ions held, on the structure from r²SCAN", "program": "dft", "known_error": "In our tests of HSE06 on 19 crystals without moments, the electronic permittivity was typically 2% from the measured one, and at worst 35% too low."}, "notes": ["The indices and the reflectance, at normal incidence, hold well below the gap and above the vibrations, and the polarisability is by Clausius and Mossotti's relation. A single permittivity is a mean over directions, and the single index and the reflectance follow from the mean electronic permittivity. The principal indices are listed lowest first, and the birefringence is their spread.", "Tensors have x along a and y in the plane of a and b, and a Born tensor is that of the atom at its site's listed position, with a row for each direction of the field. An element's sites are numbered in the structure's order.", "The structure's stability wasn't tested in HSE06.", "The remaining notes are on the crystal's structure and ground state.", "The gap in r²SCAN is typically 20 to 30% too narrow, by our tests."], "caution": "The crystal's structure or ground state is in some doubt; see the notes after the results.", "values": {"electronic_permittivity": 2.65, "refractive_index": 1.63, "principal_refractive_indices": [1.569, 1.652, 1.66], "birefringence": 0.091, "reflectance_below_the_gap": 0.057, "electronic_polarisability_Å3_per_formula_unit": 10.4, "electronic_permittivity_tensor": [[2.54, 0, -0.12], [0, 2.75, 0], [-0.12, 0, 2.65]], "born_charges_e": [{"site": "Sr1", "mean": 2.44, "tensor": [[2.46, -0.03, -0.05], [0.01, 2.47, 0.06], [-0.04, 0.15, 2.4]]}, {"site": "Sr2", "mean": 2.44, "tensor": [[2.46, -0.08, 0.09], [-0.05, 2.49, -0.02], [0.09, -0.05, 2.36]]}, {"site": "B1", "mean": 2.07, "tensor": [[1.28, -0.25, -0.9], [-0.18, 2.83, -0.3], [-0.96, -0.19, 2.11]]}, {"site": "B2", "mean": 2.04, "tensor": [[1.18, 0.13, -0.93], [0.23, 2.7, 0.01], [-0.96, 0.16, 2.24]]}, {"site": "O1", "mean": -1.82, "tensor": [[-1.52, 0.24, 0.32], [0.22, -1.83, -0.32], [0.35, -0.34, -2.12]]}, {"site": "O2", "mean": -1.81, "tensor": [[-1.38, -0.12, 0.03], [-0.1, -2.55, -0.07], [0.04, -0.09, -1.5]]}, {"site": "O3", "mean": -1.74, "tensor": [[-1.41, -0.29, 0.92], [-0.32, -1.46, 0.22], [0.96, 0.18, -2.34]]}, {"site": "O4", "mean": -1.79, "tensor": [[-1.49, -0.06, 0.24], [-0.06, -2.33, 0.28], [0.24, 0.32, -1.54]]}, {"site": "O5", "mean": -1.84, "tensor": [[-1.58, 0.36, 0.28], [0.37, -2.32, -0.26], [0.28, -0.28, -1.61]]}]}, "structure": {"cell": {"a": 7.768, "b": 5.337, "c": 11.877, "beta": 92.86}, "sites": [["Sr", "4e", 0.1186, 0.0459, 0.368], ["Sr", "4e", 0.376, 0.5883, 0.1604], ["B", "4e", 0.1602, 0.0451, 0.0837], ["B", "4e", 0.34, 0.5695, 0.4046], ["O", "4e", 0.0989, 0.5963, 0.6682], ["O", "4e", 0.1461, 0.2029, 0.5718], ["O", "4e", 0.2521, 0.6044, 0.5055], ["O", "4e", 0.3568, 0.1542, 0.8534], ["O", "4e", 0.3932, 0.7133, 0.8577]], "relaxed_in": "r²SCAN", "starting_structure": "a measured one from the Crystallography Open Database"}, "ground_state": {"method": "r²SCAN", "program": "dft", "energy_above_hull_meV_per_atom": 3, "magnetic_order": "none"}, "notes_on_the_results": {"notes": ["The remaining notes are on the crystal's structure and ground state.", "Learned potentials relaxed some other structures of this formula and put them higher, and DFT didn't calculate them, so one may still be lower."]}, "run_times": {"this_property": ["HSE06 single point (36 atoms, 9 k-points): 28 s on 16 vCPUs (Intel Xeon).", "HSE06 DFPT permittivity and Born charges with their ground state (36 atoms, 9 k-points, further k-points of its own for the field's response): 95 s on 32 vCPUs (Intel Xeon).", "Together these used 58 vCPU-minutes."]}}